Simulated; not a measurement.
{"formula": "Ni7Rh2Pd", "space_group": "P-1", "property": "relaxed structure and formation energy", "method": {"name": "r²SCAN", "program": "dft", "known_error": "On magnetic metals in our tests, it missed measured formation enthalpies by 0.08 eV per atom and volumes by 2% on average. Its competing phases and elements may have used any of our builds. Put on one zero, their energies agreed within 0.13 meV per atom in nine of ten, but about one magnetic run in fifty ended in another state."}, "notes": ["A learned potential took the relaxation's first steps, and DFT finished it. No distortion of lower symmetry was looked for, except any that an order of spins or orbitals brings, so the crystal may be unstable against one.", "The hull is built from a list of measured and predicted phases of these elements, in the same method. Most of those were relaxed by a learned potential and then loosely by DFT, which in a few left the potential's cell as it was.", "In our tests the cohesive energies of 22 transition metals missed by 0.4 eV per atom on average, and a compound carries its elements' errors in proportion.", "The states at the Fermi level are averaged over about 0.1 eV.", "A label such as Ni1 counts that element's sites, in the structure's order.", "The formation energy is relative to ferromagnetic fcc Ni, fcc Rh and fcc Pd (ferromagnetic in r²SCAN, unlike the real metal; the moments lower that metal by about 10 meV per Pd atom).", "Our list of phases has no other structure of this formula, so none was compared.", "The calculation leaves out spin–orbit coupling, which is strong on Rh, and can change or remove the moments, and with them the order and any gap.", "r²SCAN can give a metal moments that are too large, or that the real one lacks, and can choose the wrong order."], "structure": {"cell": {"a": 4.401, "b": 4.458, "c": 6.748, "alpha": 102.91, "beta": 108.48, "gamma": 99.55}, "sites": [["Ni", "1a", 0, 0, 0], ["Ni", "2i", 0.1986, 0.5919, 0.1916], ["Ni", "2i", 0.396, 0.1901, 0.3934], ["Ni", "2i", 0.4011, 0.7036, 0.9031], ["Rh", "2i", 0.2133, 0.1086, 0.7123], ["Pd", "1g", 0, 0.5, 0.5]], "relaxed_in": "r²SCAN", "before_relaxation": {"source": "a calculated one from the Alexandria database", "space_group": "P-1", "cell": {"a": 4.446, "b": 4.509, "c": 6.823, "alpha": 102.91, "beta": 108.43, "gamma": 99.61}, "sites": [["Ni", "1a", 0, 0, 0], ["Ni", "2i", 0.1992, 0.5914, 0.1917], ["Ni", "2i", 0.3963, 0.19, 0.3939], ["Ni", "2i", 0.4016, 0.7039, 0.9031], ["Rh", "2i", 0.2111, 0.1083, 0.7116], ["Pd", "1g", 0, 0.5, 0.5]]}}, "values": {"formation_energy_eV_per_atom": 0.031, "energy_above_hull_meV_per_atom": 35, "cohesive_energy_eV_per_atom": 4.72, "band_gap_eV": 0.0, "states_at_fermi_level_per_eV_per_atom": 0.99, "unenhanced_sommerfeld_coefficient_mJ_per_K2_per_mol_of_atoms": 2.34, "density_g_per_cm3": 10.15, "volume_Å3_per_atom": 11.83, "magnetic_order": "ferromagnetic", "kind_of_order_is_decided_in_this_method": true, "net_moment_μB_per_formula_unit": 7.61, "dimensions_of_bonding": 3, "is_polar": false, "nearest_neighbours_Å": {"Ni–Rh": 2.47, "Ni–Ni": 2.48, "Ni–Pd": 2.57}, "neighbours": {"Ni1": "2 Rh at 2.51 Å and 10 Ni (6 at 2.53, 2 at 2.55 and 2 at 2.57 Å) [cuboctahedron]", "Ni2": "9 Ni at 2.48 to 2.65 Å, 2 Rh at 2.51 and 2.58 Å and 1 Pd at 2.58 Å [cuboctahedron]", "Ni3": "3 Rh (1 at 2.52, 1 at 2.58 and 1 at 2.60 Å), 7 Ni at 2.53 to 2.66 Å and 2 Pd at 2.57 Å [cuboctahedron]", "Ni4": "3 Rh (1 at 2.47 and 2 at 2.54 Å), 8 Ni at 2.49 to 2.57 Å and 1 Pd at 2.58 Å [cuboctahedron]", "Rh": "9 Ni at 2.47 to 2.60 Å, 2 Pd at 2.61 and 2.62 Å and 1 Rh at 2.72 Å [cuboctahedron]", "Pd": "8 Ni (4 at 2.57 and 4 at 2.58 Å) and 4 Rh (2 at 2.61 and 2 at 2.62 Å) [cuboctahedron]"}, "lowest_mixture_of_other_formulas": [{"formula": "Ni4Rh", "space_group": "I4/m", "share_of_atoms": 0.833, "formation_energy_eV_per_atom": -0.002, "structure_is_from": "Alexandria"}, {"formula": "NiPd3", "space_group": "P4/mmm", "share_of_atoms": 0.133, "formation_energy_eV_per_atom": -0.023, "structure_is_by_analogy": true}, {"formula": "Rh", "share_of_atoms": 0.033}], "energy_above_that_mixture_meV_per_atom": 35}, "run_times": {"relaxation_and_ground_state": ["The learned potential PET-OMat, first guess at the structure, which DFT may not use (10 atoms): 10 s on 4 vCPUs (AMD EPYC).", "r²SCAN single point (10 atoms, 84 k-points, spin-polarised): 23 s on 4 vCPUs (Intel Xeon).", "r²SCAN single point, 47 runs: from 7 s (10 atoms, 440 k-points, light settings) to 2.7 min (20 atoms, 216 k-points, spin-polarised, light settings) on 16 vCPUs, summing to 39 min.", "r²SCAN relaxation, 4 runs (spin-polarised): from 47 s (10 atoms, 400 k-points, 5 steps) to 2.2 min (20 atoms, 196 k-points, 6 steps) on 16 vCPUs (AMD EPYC), summing to 6.5 min.", "r²SCAN single point, with its SCF unconverged (20 atoms, 243 k-points, spin-polarised, light settings): 3.3 min on 16 vCPUs (AMD EPYC).", "r²SCAN single point, 2 runs (20 atoms, spin-polarised, light settings): 3.8 min (243 k-points) and 5.4 min (240 k-points) on 32 vCPUs (AMD EPYC).", "r²SCAN single point, 2 runs (20 atoms, 240 k-points, spin-polarised, light settings): 63 s to 2.7 min each on 16 vCPUs (AMD EPYC).", "r²SCAN single point with band energies, 3 runs (10 atoms, 847 k-points, spin-polarised): from 54 s to 2.4 min (both of those: bands at 315 k-points) on 16 vCPUs, summing to 4.2 min.", "Together these used 20 vCPU-hours."]}}